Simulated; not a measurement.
{"formula": "TlBr3", "space_group": "R-3", "property": "spin–orbit splittings at the band edges", "method": {"name": "r²SCAN with spin–orbit coupling", "program": "dft", "known_error": "In our tests on 11 semiconductors with no atom heavier than tellurium, r²SCAN's split-off energies were typically 5% under the measured ones (in Carrier and Wei, arXiv:cond-mat/0403409), while its gaps are usually too narrow, and its spin splittings have had only one test against measurement (Sakano et al., arXiv:1205.3005)."}, "notes": ["The bands, and so the gap, were made self-consistent with spin–orbit coupling, with no atom moved.", "The crystal has an inversion, which with time reversal keeps every level twofold, so no band's spins are split.", "Coordinates of k are in the reciprocal axes of the conventional cell.", "The remaining notes are on the crystal's structure and ground state.", "The gap of a halide in r²SCAN+rVV10 is typically 25 to 35% too narrow, by our tests.", "With spin–orbit coupling a gap in r²SCAN+rVV10 is usually too narrow, so it needn't be nearer the real one than the gap without."], "structure": {"cell": {"a": 6.856, "c": 18.874}, "sites": [["Tl", "6c", 0, 0, 0.166], ["Br", "18f", 0.0018, 0.342, 0.4153]], "relaxed_in": "r²SCAN+rVV10", "starting_structure": "a calculated one from the Alexandria database"}, "values": {"r²SCAN_gap_without_the_coupling_eV": 1.85, "r²SCAN_gap_with_the_coupling_eV": 1.73, "valence_top_at": "zone-boundary point k = (0, 0, 1.5)", "conduction_bottom_at": "Γ", "valence_spin_splitting_meV": 0, "valence_spin_splitting_coefficient_α_eV_Å": 0, "conduction_spin_splitting_meV": 0, "conduction_spin_splitting_coefficient_α_eV_Å": 0}, "ground_state": {"method": "r²SCAN+rVV10", "program": "dft", "energy_above_hull_meV_per_atom": 0, "magnetic_order": "none"}, "notes_on_the_results": {"notes": ["Without the coupling, neither edge is a threefold level that lies clear of the other bands, so no split-off energy is given."]}, "run_times": {"this_property": ["r²SCAN single point, 2 runs (8 atoms): 6 s (50 k-points) and 10 s (196 k-points) on 4 vCPUs (Intel Xeon).", "r²SCAN single point with band energies, 3 runs (8 atoms, 50 k-points): from 7 s (bands at 15 k-points) to 9 s (bands at 21 k-points) on 4 vCPUs (Intel Xeon), summing to 25 s.", "r²SCAN+SOC single point with band energies (8 atoms, 50 k-points, with a search for the band edges over many further k-points): 6 s on 16 vCPUs (Intel Xeon).", "Together these used 4.3 vCPU-minutes."]}}